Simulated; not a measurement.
{"formula": "MgB2", "space_group": "P6/mmm", "property": "the optical frequencies, with the atoms that move in each", "method": {"name": "lattice dynamics at Γ, starting from the crystal as relaxed in HSE06", "program": "our DFT code", "run_in": "HSE06", "as_run": ["Our DFT code calculated the vibrations at Γ from displacements in HSE06, for the relaxed crystal. No second code here has checked a metal's vibrations in a hybrid."], "in_general": "The harmonic frequencies at the zone centre of the primitive cell are calculated in the ground state's own method and magnetic order, for a metal or an insulator. They leave out the longitudinal shift, anharmonicity and the rest of the zone, so they can't show that a crystal is stable. Against 15 or more crystals' measurements, r²SCAN's and HSE06's highest frequency was typically 2 or 3% off, more if soft. Our DFT code gives the force constants, or VASP the forces on displaced atoms, from which our own scripts take them. The scripts impose the crystal's symmetry and the acoustic sum rule, and find the modes."}, "notes": ["Our DFT code calculated the vibrations at Γ from displacements in HSE06, for the relaxed crystal. No second code here has checked a metal's vibrations in a hybrid."], "values": {"lowest_optical_vibration_at_Γ_in_cm⁻¹": 347, "highest_vibration_at_Γ_without_the_longitudinal_shift_in_cm⁻¹": 736}, "structure": {"cell": {"a": 3.072, "c": 3.494}, "sites": [["Mg", "1a", 0, 0, 0], ["B", "2d", "1/3", "2/3", 0.5]], "relaxed_in": "HSE06", "starting_structure": "a measured one from the Crystallography Open Database"}, "notes_on_the_results": {"notes": ["Optical vibrations at Γ in cm⁻¹, each with the element that has the largest share of its kinetic energy: 347 (×2, 53% B), 379 (×2, 100% B), 400 (53% B), 736 (100% B).", "Each element's frequency in cm⁻¹, if one of its atoms moved in every primitive cell, all in step, with the other atoms held, as a root mean square over sites and directions: Mg 251 and B 416. That leaves out the forces between an atom and its own copies, the nearest 3.1 Å away, so an atom that moved alone could be far faster. The root mean square of all the frequencies at Γ, with the three acoustic ones as zero, is 370 cm⁻¹."]}, "run_times": {"this_calculation": ["Our DFT code, HSE06 finite-difference Γ-point phonons with their ground state (3 atoms, 8,379 k-points): 6.0 min on 32 vCPUs (Intel Xeon).", "Our DFT code, r²SCAN single point with band energies (3 atoms, 1,859 k-points, bands at 500 k-points): 4 s on 4 vCPUs (Intel Xeon).", "Together these used 3.2 vCPU-hours."]}}